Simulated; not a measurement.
{"formula": "NbCoIr2", "space_group": "Amm2", "property": "magnetocrystalline anisotropy and orbital moments", "method": {"name": "r²SCAN with spin–orbit coupling, in the projected form, by second variation, summed by tetrahedra, without the spins' canting", "program": "dft", "known_error": "On 20 ferromagnetic metals in our tests, given their measured structures and orders, it had the measured easy direction for 16 and the anisotropy constant within a factor of two for 10, but another order can reverse its sign. r²SCAN has no unique form for spins that can tilt. On 60 random magnets with small cells, in the DFT code but with smearing, older PAW data and coarser k-meshes, the spin–orbit part in its multicollinear form, which we trust less, differed from the projected form's by a median of 21%, and had the other sign for 6."}, "notes": ["In the calculated order, spins are opposed in all of the Co–Co pairs at 2.69 Å and in none at 2.80 Å. The real crystal's pattern can be another.", "With so heavy an element, second variation can be a third off a self-consistent result.", "The anisotropy is for 0 K, and includes the dipolar energy. We haven't tested the orbital moments against measurements.", "An element's sites are numbered as they come in the structure.", "The remaining notes are on the crystal's structure and ground state.", "r²SCAN puts the magnetic metals Cr, Fe and Co too low in energy beside many of their compounds, so one that has been made can seem unstable, most of all where that element is among its competing phases.", "r²SCAN can give a metal moments that are too large, or that the real one lacks, and can choose the wrong order."], "structure": {"cell": {"a": 4.37, "b": 5.495, "c": 9.427}, "sites": [["Nb", "2a", 0, 0, 0], ["Nb", "2b", 0.5, 0, 0.3296], ["Co", "4d", 0, 0.2449, 0.7488], ["Ir", "2a", 0, 0, 0.5014], ["Ir", "2b", 0.5, 0, 0.8283], ["Ir", "4e", 0.5, 0.2461, 0.5875]], "relaxed_in": "r²SCAN", "starting_structure": "a calculated one from the Open Quantum Materials Database"}, "values": {"anisotropy_constant_MJ_per_m3": 1.99, "anisotropy_energy_meV_per_magnetic_atom": 0.7, "easy_axis": "[0 −0.15 1]", "hard_axis": "[0 1 0.05]", "direction_is_clear_of_the_k_point_error": true, "orbital_moments_μB": {"spins along [0 −0.15 1]": {"Nb2": -0.009, "Co": 0.055, "Ir1": 0.002, "Ir3": 0.011}, "spins along a": {"Nb2": -0.001, "Co": 0.05, "Ir1": 0.011, "Ir3": 0.011}}}, "ground_state": {"method": "r²SCAN", "program": "dft", "energy_above_hull_meV_per_atom": 10, "magnetic_order": "antiferromagnetic"}, "notes_on_the_results": {"notes": ["Spin–orbit coupling is added to the collinear state by second variation. In r²SCAN the spin moments within atomic spheres are Nb1 ±0.03; Nb2 ±0.07; Co ±1.58 and ±1.52; Ir1 ±0.05 μB.", "The easiest direction is [0 −0.15 1]. Spins along a cost 0.70 meV per magnetic atom more, and along [0 1 0.05], the hardest, 1.19. The barrier between the first two is K = 1.99 MJ/m³, to within about 0.06 from the k-points and how they are summed. The order has less symmetry than the crystal, and this is for the domain whose spins are reversed by the shortest step along [0 1 −1] and kept by that along [011].", "In meV per magnetic atom, the energy along a less that along [0 −0.15 1] is made of +0.72 from spin–orbit coupling in second variation with smearing, −0.01 from removing the smearing and +0.00 from the dipolar fields between the atoms (without a sample's shape). Half the change in each element's spin–orbit energy is Nb −0.01, Co +0.07, Ir +0.60. That splits what two elements cause together equally between them, and would add up to the first part if second order were exact.", "Orbital moments are means over a site's atoms, projected on orthogonalised (Löwdin) atomic orbitals, in second variation, and positive where parallel to the atom's spin.", "The dipolar part is summed over the spin density of the run without spin–orbit coupling. It leaves out each atom's field on itself, taking an atom to be all the points that lie nearest to it.", "In its projected form, r²SCAN sees the spin density only along the direction that is being tested, so a tilt of the spins away from that direction has no exchange field. Symmetry lets the spins cant when they lie along some of these directions. The projected form leaves out the energy of that canting, which can exceed the whole anisotropy, and reverse its sign.", "The finest k-mesh has 5,184 points. The directions' energies are summed on it by tetrahedra, which have no smearing but converge more slowly with the k-mesh. The density, the spin and orbital moments and the elements' shares have a Gaussian smearing of 0.1 eV. The PAW data and the cutoff, of 627 eV, are the defaults of the DFT code."]}, "run_times": {"this_property": ["r²SCAN single point (16 atoms, 192 k-points, spin-polarised): 33 s on 16 vCPUs (Intel Xeon).", "NumPy and SciPy, dipolar sum over the spin density: 3 s on 16 vCPUs (Intel Xeon).", "r²SCAN single point with force-theorem magnetic anisotropy, continued from the converged state, 2 runs (16 atoms, 192 k-points, spin-polarised): 9.8 min (1,536-point k-mesh for the non-self-consistent bands) and 34 min (5,184-point k-mesh for the non-self-consistent bands) on 16 vCPUs (Intel Xeon).", "Together these used 12 vCPU-hours."]}}